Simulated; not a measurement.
{"formula": "Sr2Bi2O2Te3", "space_group": "C2/m", "property": "quasiparticle band gap", "method": {"name": "G₀W₀ from r²SCAN, without phonons or spin–orbit coupling, but for the values that name the coupling", "program": "dft", "known_error": "In our tests on nine simple compounds of Tl, Pb or Bi, G₀W₀ from r²SCAN was 0.3 eV too wide on average with spin–orbit coupling."}, "notes": ["For the gap with spin–orbit coupling, each band edge is moved as the coupling moves it in r²SCAN.", "The DFT code gives the quasiparticle levels, and our own scripts extrapolate them in plane waves and k-points and interpolate them onto a denser mesh of k-points.", "Coordinates of k are in the reciprocal axes of the conventional cell."], "values": {"band_gap_eV": 1.48, "gap_type": "indirect", "valence_top_at": "zone-boundary point k = (1, 0, 0)", "conduction_bottom_at": "near k = (0.93, 0.31, 0.07)", "least_direct_gap_eV": 1.9, "least_direct_gap_at": "zone-boundary point k = (1, 0, 0)", "numerical_error_eV": 0.08, "quasiparticle_weight_at_valence_top": 0.76, "quasiparticle_weight_at_conduction_bottom": 0.78, "gap_between_the_same_states_in_r²SCAN_eV": 1.05, "gap_between_the_same_states_with_bare_exchange_eV": 5.0, "band_gap_with_spin_orbit_eV": 1.14, "gap_type_with_spin_orbit": "direct", "conduction_bottom_with_spin_orbit_at": "zone-boundary point k = (1, 0, 0)", "least_direct_gap_with_spin_orbit_eV": 1.14}, "structure": {"cell": {"a": 14.221, "b": 4.276, "c": 9.644, "beta": 121.12}, "sites": [["Sr", "4i", 0.1212, 0, 0.4098], ["Bi", "4i", 0.3101, 0, 0.8599], ["O", "4i", 0.3119, 0, 0.6419], ["Te", "2a", 0, 0, 0], ["Te", "4i", 0.3726, 0, 0.2793]], "relaxed_in": "r²SCAN+rVV10", "starting_structure": "a calculated one, made by putting other elements into a structure from the Materials Project or the Crystallography Open Database and relaxing it with the learned potential PET-OMat"}, "ground_state": {"method": "r²SCAN+rVV10", "program": "dft", "energy_above_hull_meV_per_atom": 0, "band_gap_eV": 1.05, "band_gap_with_spin_orbit_eV": 0.71, "magnetic_order": "none"}, "notes_on_the_results": {"notes": ["G₀W₀ starts from r²SCAN without rVV10, whose gap on this structure is 1.05 eV.", "On 30 k-points, with the screening and the empty bands cut off at 100 eV, G₀W₀'s gap is an unconverged 1.32 eV. Extrapolating the mesh, from 16 and 30 points, changes that by +0.03 eV. Extrapolating the basis, by runs with harder PAW files and cutoffs of up to 260 eV on a coarser mesh, and by a remainder that is fitted to higher cutoffs in small cells, changes it by +0.13 eV. An edge lies between the mesh's points, where the correction is interpolated. The numerical error is about ±0.08 eV, mostly from the basis."]}, "run_times": {"this_property": ["G₀W₀@r²SCAN quasiparticle energies with their ground state, 4 runs (9 atoms): from 12 s (4 k-points, 625 bands, 100 eV screening cutoff) to 60 s (4 k-points, 1,271 bands, 165 eV screening cutoff) on 4 vCPUs (AMD EPYC), summing to 2.0 min.", "G₀W₀@r²SCAN quasiparticle energies with their ground state, 2 runs (9 atoms): 15 s (30 k-points, 625 bands, 100 eV screening cutoff) and 66 s (4 k-points, 2,452 bands, 260 eV screening cutoff) on 16 vCPUs.", "r²SCAN+rVV10 single point with band energies, 2 runs (9 atoms, 48 k-points): 8 s (bands at 1 k-point) and 11 s (bands at 10 k-points) on 4 vCPUs (AMD EPYC).", "r²SCAN single point, 2 runs (9 atoms): 11 s (48 k-points) and 17 s (189 k-points) on 4 vCPUs (AMD EPYC).", "r²SCAN single point with band energies, 3 runs (9 atoms, 48 k-points): from 16 s (bands at 30 k-points) to 20 s (bands at 57 k-points) on 4 vCPUs (AMD EPYC), summing to 56 s.", "r²SCAN+SOC single point with band energies (9 atoms, 48 k-points, with a search for the band edges over many further k-points): 14 s on 16 vCPUs (AMD EPYC).", "Together these used 40 vCPU-minutes."]}}